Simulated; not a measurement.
{"formula": "MgCo4B4", "space_group": "P4_2/nmc", "property": "orbital make-up of the electronic states", "method": {"name": "r²SCAN, with Löwdin's projections of the states", "program": "our DFT code", "known_error": "In our tests on 61 crystals, our DFT code and VASP agreed within 0.05 eV on a centre and 1 point on a share nine times in ten, but another choice of orbitals often changes a share by 10 to 60% of itself, and typically moves a centre by 0.1 eV, or by 0.3 for an early metal's d and 0.7 for a metal's p."}, "notes": ["Our DFT code projects the states on free atoms' orbitals, made orthogonal by Löwdin's method, and our own script averages over energy, so counts and shares are approximate.", "A shell's centre is the mean energy of the middle 80% of its filled states, over all its element's atoms, and its marks are the means around their 10% and 90% points. Its count includes its share of the bonds, so a formally empty shell has one too.", "Energies are from the Fermi level, and states are counted down to −12 eV, or −17 for B 2p. A shell may have gaps between its marks, so its centre is a mean and needn't be a level. Weight in a distant band can pull a mark far out, and the centre too.", "Densities of states are of both spins, and are converged to about 5%, except beside narrow peaks and in dips. Those at the Fermi level are averaged over about 0.1 eV, so beside a steep edge they take in its tail.", "The rest of the states lies in shells that aren't named, such as most elements' outer s, or in no orbital, as between the atoms. Most metals' empty p shells aren't projected on, so their neighbours' counts and shares take in part of that weight.", "The remaining notes are on the crystal's structure and ground state.", "r²SCAN puts the magnetic metals Cr, Fe and Co too low in energy beside many of their compounds, so one that has been made can seem unstable, most of all where that element is among its competing phases."], "structure": {"origin_choice": 2, "cell": {"a": 4.931, "c": 6.65}, "sites": [["Mg", "2a", 0.75, 0.25, 0.75], ["Co", "8g", 0.25, 0.5054, 0.6069], ["B", "8g", 0.25, 0.0714, 0.9044]], "relaxed_in": "r²SCAN", "starting_structure": "a calculated one from the Alexandria database"}, "values": {"filled_shells": {"Co 3d": {"electrons_per_atom": 7.9, "centre_eV": -2.48, "lower_mark_eV": -5.3, "upper_mark_eV": -0.8}, "B 2p": {"electrons_per_atom": 2.7, "centre_eV": -5.0, "lower_mark_eV": -8.7, "upper_mark_eV": -2.2}}, "states_at_the_fermi_level_per_eV_per_atom": 0.35, "mean_states_per_eV_per_atom_in_ranges_from_the_fermi_level": {"−1.5 to 0 eV": 0.79, "−0.3 to 0 eV": 0.39, "0 to 0.3 eV": 0.39, "0 to 1.5 eV": 0.42}, "shares_at_the_fermi_level_percent": {"Co 3d": 77, "B 2p": 15, "the rest": 7}, "states_at_the_fermi_level_per_eV_per_atom_of_its_element": {"Co 3d": 0.62, "B 2p": 0.12}}, "ground_state": {"method": "r²SCAN", "program": "our DFT code", "energy_above_hull_meV_per_atom": 48, "magnetic_order": "none"}, "notes_on_the_results": {"notes": ["Within 1.5 eV of the Fermi level the density of states, per eV and atom and averaged over about 0.1 eV, is highest (1.55) at −1.25 eV. It stays above half of that from −2.12 to −0.83 eV, which reaches beyond those 1.5 eV. Within 1.5 eV of the Fermi level it is lowest (0.23) at −0.55 eV."]}, "run_times": {"this_property": ["Our DFT code, r²SCAN single point with density of states (18 atoms, 294 k-points, 1,690-point k-mesh for the density of states): 24 s on 16 vCPUs (AMD EPYC)."]}}